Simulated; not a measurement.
{"formula": "Hf11Ga10", "space_group": "I4/mmm", "property": "optical response and colour of a metal", "method": {"name": "r²SCAN", "program": "dft", "known_error": "In our tests on 21 metals, its reflectance near 633 nm missed the measured one by 4 percentage points in the median, but by 19 to 28 in copper, TiN and AuAl₂, and in an earlier test by 38 in VN."}, "notes": ["The spectrum is that of independent particles, without local fields or spin–orbit coupling. The free electrons' damping isn't calculated, but taken as 0.1 eV. The transitions between bands are smeared by 0.1 eV, and their lifetimes, which would smooth peaks and dips, are left out.", "A reflectance is a flat surface's at normal incidence, and the colour is that of its mirror reflection in daylight. They and ε are means over polarisations. The film is free-standing and has that mean ε, and the sunlight is AM1.5G. The sphere is far smaller than the wavelength, and a value for a range is a mean over photon energy.", "The lowest plasmon is taken as the first energy at which ε₁ rises through zero with an ε₂ under 2, or under 5 if that zero is sharp. The strongest peak of energy loss can lie far higher. Over 8 eV ε₁ often grazes zero, so the plasmon can be many eV wide, and another zero could have counted. Its energy hasn't been tested against measurement."], "structure": {"cell": {"a": 10.291, "c": 14.684}, "sites": [["Hf", "4e", 0, 0, 0.3233], ["Hf", "8h", 0.1753, 0.1753, 0], ["Hf", "16n", 0, 0.2509, 0.1883], ["Hf", "16n", 0, 0.3337, 0.3965], ["Ga", "4d", 0, 0.5, 0.25], ["Ga", "4e", 0, 0, 0.1079], ["Ga", "8h", 0.373, 0.373, 0], ["Ga", "8i", 0.3569, 0, 0], ["Ga", "16m", 0.2067, 0.2067, 0.3269]], "relaxed_in": "r²SCAN", "starting_structure": "a measured one from the Crystallography Open Database"}, "values": {"unscreened_plasma_energy_of_free_electrons_eV": 1.37, "least_unscreened_plasma_energy_over_polarisations_eV": 1.24, "polarisation_of_plasmon_and_onset": "along c", "lowest_plasmon_eV": 17.12, "interband_onset_eV": null, "reflectance_percent": {"450 nm": 47, "550 nm": 54, "633 nm": 55, "650 nm": 55}, "permittivity_at_633_nm": {"ε1": 2.7, "ε2": 23}, "interband_ε2": {"0.5 eV": 50, "0.75 eV": 43, "1 eV": 37, "1.25 eV": 34, "1.5 eV": 30, "2 eV": 23, "3 eV": 13, "5 eV": 11}, "colour_CIELAB": {"L*": 78, "a*": -1, "b*": 6, "C*": 6}, "sunlight_absorbed_by_an_opaque_piece_percent": 45, "daylight_through_a_10_nm_film_percent": 22, "width_of_hyperbolic_range_eV": 0.0, "absorption_of_a_small_sphere_in_water_um2_per_um3": {"400 to 700 nm": 15, "700 to 1350 nm": 4.2}, "mean_interband_ε2_from_800_to_2500_nm": 38}, "ground_state": {"method": "r²SCAN", "program": "dft", "energy_above_hull_meV_per_atom": 22, "magnetic_order": "none"}, "notes_on_the_results": {"notes": ["The free electrons' plasma energy is 1.37 eV (1.2 across c and 1.6 along c). The plasmon is given for light polarised along c, where the crystal conducts best. That polarisation's ε₁ first rises through zero at 0.31 eV, but with an ε₂ of 64 that is too damped to count as a plasmon. The lowest zero that is sharp, or has little loss, is the plasmon at 17.12 eV.", "For light polarised along c, the ε₂ of the transitions between bands is already over 1 at 0.3 eV, the lowest energy that is looked at, so no onset is given. A clear window, in which it stays under 1 just above the plasmon, is looked for only where the plasmon lies under 5 eV.", "At 633 nm, by axis, ε is 4.4 + 23i across c and −0.86 + 23i along c. Depending on the polarisation, it reflects 54% across c and 57% along c, a contrast of 3 points.", "The absorption of a small sphere of it in water has no strong, clear peak between 0.5 and 5 eV, but rises to 45 μm² per μm³ by 5 eV. The sphere's plasmon needs ε₁ near −3.5 and a small ε₂.", "From 4.38 eV to 5.19 eV, ε₁ is negative for one polarisation and positive for another, and that is the widest of several such stretches. But to count as hyperbolic it has to be larger in size than ε₂ in both, and no such range is 0.05 eV wide. Within that stretch it comes nearest at 4.51 eV, where ε is 1.4 + 11i across c and −1.5 + 13i along c."]}, "run_times": {"this_property": ["r²SCAN single point with independent-particle optics (42 atoms, 75 k-points, 752 bands, k·p interpolation between the k-points): 7.7 min on 4 vCPUs (Intel Xeon 6975P-C)."]}}